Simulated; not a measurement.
{"formula": "NH4ZnBP2O8", "space_group": "P-1", "property": "refractive index and optical absorption", "method": {"name": "r²SCAN by independent particles, moved to HSE06's gap, without excitons, local fields, phonons or spin–orbit coupling", "program": "dft", "known_error": "In our tests on 54 crystals with direct gaps over 1.2 eV, it missed the refractive index measured below the gap by 3% on average, while Abbe numbers were about a quarter too high, and absorption near the edge was often only half the measured."}, "notes": ["The onsets share the error of HSE06's gap. In our tests on 19 crystals other than halides to which it gave over 6 eV, HSE06 missed the measured gap, mostly an edge of absorption, by 0.65 eV on average, and was usually too narrow.", "The remaining notes are on the crystal's structure and ground state.", "The gap in r²SCAN is typically 20 to 30% too narrow, by our tests."], "values": {"refractive_index_at_long_wavelengths": 1.55, "electronic_permittivity": 2.41, "refractive_index_at_589_nm": 1.56, "refractive_index_at_589_nm_by_polarisation": {"at 31° from a": 1.56, "at 55° from c": 1.56, "at 25° from b": 1.57}, "birefringence_at_long_wavelengths": 0.015, "birefringence_at_589_nm": 0.015, "abbe_number": 85, "onset_of_direct_absorption_at_1_per_μm_eV": 7.45, "onset_above_band_gap_eV": 0.49, "onset_of_direct_absorption_at_10_per_μm_eV": 8.41, "direct_absorption_at_589_nm_per_μm": 0, "efficiency_of_an_ideal_solar_cell_0.5_μm_thick_by_direct_absorption_percent": 0.0}, "structure": {"cell": {"a": 7.424, "b": 7.671, "c": 7.788, "alpha": 61.31, "beta": 77.01, "gamma": 64.89}, "sites": [["N", "2i", 0.2332, 0.3847, 0.2566], ["H", "2i", 0.1043, 0.5047, 0.2644], ["H", "2i", 0.2281, 0.3497, 0.1463], ["H", "2i", 0.2516, 0.248, 0.3861], ["H", "2i", 0.3506, 0.4342, 0.2301], ["Zn", "2i", 0.3076, 0.7479, 0.5458], ["B", "2i", 0.1962, 0.0826, 0.9992], ["P", "2i", 0.0382, 0.089, 0.7004], ["P", "2i", 0.4732, 0.2724, 0.8338], ["O", "2i", 0.0545, 0.084, 0.1661], ["O", "2i", 0.0818, 0.1748, 0.825], ["O", "2i", 0.1099, 0.7164, 0.4498], ["O", "2i", 0.2277, 0.9889, 0.6034], ["O", "2i", 0.2907, 0.2293, 0.9701], ["O", "2i", 0.3396, 0.8678, 0.0353], ["O", "2i", 0.4407, 0.5024, 0.7791], ["O", "2i", 0.4919, 0.2208, 0.6652]], "relaxed_in": "r²SCAN", "starting_structure": "a calculated one from the Materials Project"}, "ground_state": {"method": "r²SCAN", "program": "dft", "energy_above_hull_meV_per_atom": 0, "magnetic_order": "none"}, "notes_on_the_results": {"notes": ["Every transition is moved up by 1.28 eV, which makes the least direct gap 7.02 eV, as in HSE06. The band gap in HSE06 is 6.97 eV, and without phonons nothing is absorbed between the two.", "The transition across r²SCAN's least direct gap, at Γ, is forbidden or nearly so: its Kane energy 2|p|²/m is under 0.01 eV. The first transition at that point whose mean Kane energy is 1 eV or more lies 0.98 eV higher.", "Direct absorption that is under 1 per μm, but can still matter in a thick piece, begins at the least direct gap of 7.02 eV.", "Some polarisation reaches 1 per μm at 7.15 eV, and at 7.86 eV all of them do, a spread of 0.71 eV. The first polarisation lies nearly perpendicular to the bc plane and the last at 16° from c, 87° apart.", "Up to 14 eV, the mean ε₂, smoothed, has peaks of 0.79 at 9.2 eV and 2.9 at 12.5 eV."]}, "run_times": {"this_property": ["HSE06 single point with band energies (34 atoms, 3×3×3 k-mesh, bands at 7 k-points): 39 s on 16 vCPUs (AMD EPYC).", "r²SCAN single point with independent-particle optics, 2 runs (34 atoms, 4×4×4 k-mesh): 22 s (1 k-point for the optics, 61 empty bands) and 6.0 min (90 empty bands) on 16 vCPUs (AMD EPYC).", "Together these used 1.9 vCPU-hours."]}}